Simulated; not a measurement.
{"formula": "LaFe9Al4", "space_group": "I4/mcm", "property": "orbital make-up of the electronic states", "method": {"name": "r²SCAN, with Löwdin's projections of the states", "program": "our DFT code", "known_error": "In our tests on 61 crystals, our DFT code and VASP agreed within 0.05 eV on a centre and 1 point on a share nine times in ten, but another choice of orbitals often changes a share by 10 to 60% of itself, and typically moves a centre by 0.1 eV, or by 0.3 for an early metal's d and 0.7 for a metal's p."}, "notes": ["Our DFT code projects the states on free atoms' orbitals, made orthogonal by Löwdin's method, and our own script averages over energy, so counts and shares are approximate.", "A shell's centre is the mean energy of the middle 80% of its filled states, over all its element's atoms, and its marks are the means around their 10% and 90% points. Its count includes its share of the bonds, so a formally empty shell has one too.", "Energies are from the Fermi level, and states are counted down to −12 eV, or −17 for La 5d and Al 3p. A shell may have gaps between its marks, so its centre is a mean and needn't be a level. Weight in a distant band can pull a mark far out, and the centre too.", "Densities of states are of both spins, and are converged to about 5%, except beside narrow peaks and in dips. Those at the Fermi level are averaged over about 0.1 eV, so beside a steep edge they take in its tail.", "The rest of the states lies in shells that aren't named, such as most elements' outer s, or in no orbital, as between the atoms. Most metals' empty p shells aren't projected on, so their neighbours' counts and shares take in part of that weight.", "The d shell of La is wide enough to take in part of the neighbours' states, so its weight in the filled states and at the Fermi level can be too high.", "The f shell of La is empty in the free atom, so its count is mixed in from other states, and its weight in the filled states and at the Fermi level depends much on the projection.", "The remaining notes are on the crystal's structure and ground state.", "r²SCAN puts the magnetic metals Cr, Fe and Co too low in energy beside many of their compounds, so one that has been made can seem unstable, most of all where that element is among its competing phases.", "r²SCAN can give a metal moments that are too large, or that the real one lacks, and can choose the wrong order."], "values": {"filled_shells": {"La 5d": {"electrons_per_atom": 2.4, "centre_eV": -2.24, "lower_mark_eV": -5.7, "upper_mark_eV": -0.3}, "La 4f": {"electrons_per_atom": 0.2, "centre_eV": -1.54, "lower_mark_eV": -4.0, "upper_mark_eV": -0.2}, "Fe 3d": {"electrons_per_atom": 6.8, "centre_eV": -2.54, "lower_mark_eV": -4.4, "upper_mark_eV": -0.8}, "Al 3p": {"electrons_per_atom": 2.5, "centre_eV": -3.33, "lower_mark_eV": -6.6, "upper_mark_eV": -0.9}}, "states_at_the_fermi_level_per_eV_per_atom": 0.64, "mean_states_per_eV_per_atom_in_ranges_from_the_fermi_level": {"−1.5 to 0 eV": 0.93, "−0.3 to 0 eV": 0.66, "0 to 0.3 eV": 0.63, "0 to 1.5 eV": 0.73}, "shares_at_the_fermi_level_percent": {"Fe 3d": 63, "Al 3p": 16, "La 5d": 8, "La 4f": 1, "the rest": 13}, "states_at_the_fermi_level_per_eV_per_atom_of_its_element": {"La 5d": 0.69, "La 4f": 0.097, "Fe 3d": 0.62, "Al 3p": 0.35}}, "structure": {"cell": {"a": 8.283, "c": 11.811}, "sites": [["La", "4a", 0, 0, 0.25], ["Fe", "4d", 0, 0.5, 0], ["Fe", "16k", 0.0601, 0.206, 0], ["Fe", "16l", 0.1085, 0.6085, 0.3255], ["Al", "16l", 0.1832, 0.6832, 0.1221]], "relaxed_in": "r²SCAN", "starting_structure": "a calculated one from the Alexandria database"}, "ground_state": {"method": "r²SCAN", "program": "our DFT code", "energy_above_hull_meV_per_atom": 55, "magnetic_order": "ferromagnetic"}, "notes_on_the_results": {"notes": ["Within 1.5 eV of the Fermi level the density of states, per eV and atom and averaged over about 0.1 eV, is highest (1.37) at −1.15 eV. Within 1.5 eV of the Fermi level it is lowest (0.62) at +0.20 eV."]}, "run_times": {"this_property": ["Our DFT code, r²SCAN single point with density of states (28 atoms, 6×6×6 k-mesh, 11×11×11 k-mesh for the density of states, spin-polarised): 6.7 min on 16 vCPUs (Intel Xeon)."]}}